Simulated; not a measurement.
{"formula": "LiNd2HO3", "space_group": "Immm", "property": "band gap", "method": {"name": "HSE06, without phonons or spin–orbit coupling", "program": "our DFT code", "known_error": "In our tests on six semiconductors with 4f electrons in the core, HSE06's gap was narrower than the measured one, mostly an edge of absorption, by 0.35 eV on average and by up to 0.6."}, "notes": ["HSE06's band edges were sought on its k-mesh, at points where the ground state's bands lie at or near their edges, and where its own levels pointed to a narrower gap. So a place that symmetry doesn't fix is usually taken from those bands, and is only rough.", "Real 4f levels can lie within the gap, and absorb light below it.", "Coordinates of k are in the reciprocal axes of the conventional cell.", "The remaining notes are on the crystal's structure and ground state.", "Nd is calculated as trivalent, with its 4f electrons held in the core, so their moment and levels are left out. Its PAW file is pslibrary's, regenerated with an added f projector that was set by agreement with VASP."], "structure": {"cell": {"a": 3.488, "b": 3.685, "c": 12.669}, "sites": [["Li", "2a", 0, 0, 0], ["Nd", "4i", 0, 0, 0.3642], ["O", "2d", 0.5, 0, 0.5], ["O", "4i", 0, 0, 0.176], ["H", "2b", 0, 0.5, 0.5]], "relaxed_in": "r²SCAN", "starting_structure": "a calculated one from the Materials Project"}, "values": {"band_gap_eV": 3.07, "gap_type": "indirect", "valence_top_at": "zone-boundary point k = (0, 0.5, 0.5)", "conduction_bottom_at": "near k = (0, 0, 0.5)", "least_direct_gap_eV": 4.15, "least_direct_gap_at": "near k = (0, 0, 0.72)"}, "ground_state": {"method": "r²SCAN", "program": "our DFT code", "energy_above_hull_meV_per_atom": 0, "band_gap_eV": 2.34, "magnetic_order_without_4f_moments": "none"}, "run_times": {"this_property": ["Our DFT code, HSE06 single point with band energies (7 atoms, 144 k-points, bands at 4 k-points): 48 s on 16 vCPUs (AMD EPYC)."]}}